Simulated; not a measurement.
{"formula": "Ti2IrZn", "space_group": "P4/mmm", "property": "relaxed structure and formation energy", "method": {"name": "r²SCAN", "program": "dft", "known_error": "On alloys and other crystals with few anions or none in our tests, it missed measured formation enthalpies by 0.05 eV per atom and volumes by 1.5% on average. Its competing phases and elements may have used any of our builds. Put on one zero, their energies agreed within 0.13 meV per atom in nine of ten, but about one magnetic run in fifty ended in another state."}, "notes": ["A learned potential took the relaxation's first steps, and DFT finished it. No distortion of lower symmetry was looked for, except any that an order of spins or orbitals brings, so the crystal may be unstable against one.", "The values with spin–orbit coupling rest on a further run, with no atom moved. All the others leave it out.", "The hull is built from a list of measured and predicted phases of these elements, in the same method. Most of those were relaxed by a learned potential and then loosely by DFT, which in a few left the potential's cell as it was.", "In our tests the cohesive energies of 22 transition metals missed by 0.4 eV per atom on average, and a compound carries its elements' errors in proportion.", "The states at the Fermi level are averaged over about 0.1 eV.", "The formation energy is relative to ω-Ti (lower in r²SCAN than its usual form), fcc Ir and hcp Zn.", "Our list of phases has no other structure of this formula, so none was compared."], "structure": {"cell": {"a": 4.312, "c": 3.226}, "sites": [["Ti", "2e", 0, 0.5, 0.5], ["Ir", "1a", 0, 0, 0], ["Zn", "1c", 0.5, 0.5, 0]], "relaxed_in": "r²SCAN", "before_relaxation": {"source": "a calculated one from the Alexandria database", "space_group": "P4/mmm", "cell": {"a": 4.356, "c": 3.218}, "sites": [["Ti", "2e", 0, 0.5, 0.5], ["Ir", "1a", 0, 0, 0], ["Zn", "1c", 0.5, 0.5, 0]]}}, "values": {"formation_energy_eV_per_atom": -0.584, "energy_above_hull_meV_per_atom": 57, "cohesive_energy_eV_per_atom": 5.07, "band_gap_eV": 0.0, "states_at_fermi_level_per_eV_per_atom": 0.73, "unenhanced_sommerfeld_coefficient_mJ_per_K2_per_mol_of_atoms": 1.72, "density_g_per_cm3": 9.78, "volume_Å3_per_atom": 15.0, "magnetic_order": "none", "formation_energy_with_spin_orbit_eV_per_atom": -0.583, "band_gap_with_spin_orbit_eV": 0.0, "states_at_fermi_level_with_spin_orbit_per_eV_per_atom": 0.75, "dimensions_of_bonding": 3, "is_polar": false, "nearest_neighbours_Å": {"Ti–Ir": 2.69, "Ti–Zn": 2.69}, "neighbours": {"Ti": "4 Ir at 2.69 Å, 4 Zn at 2.69 Å and 6 Ti (4 at 3.05 and 2 at 3.23 Å)", "Ir": "8 Ti at 2.69 Å and 4 Zn at 3.05 Å", "Zn": "8 Ti at 2.69 Å and 4 Ir at 3.05 Å"}, "shortest_distances_of_other_pairs_Å": {"Ir–Ir": 3.23, "Zn–Zn": 3.23}, "lowest_mixture_of_other_formulas": [{"formula": "Ti2Ir", "space_group": "I4/mmm", "share_of_atoms": 0.375, "formation_energy_eV_per_atom": -0.781, "structure_is_by_analogy": true}, {"formula": "TiZn2", "space_group": "P6_3/mmc", "share_of_atoms": 0.375, "formation_energy_eV_per_atom": -0.29, "structure_is_from": "the Materials Project"}, {"formula": "TiIr", "space_group": "Cmmm", "share_of_atoms": 0.25, "formation_energy_eV_per_atom": -0.957, "structure_is_from": "OQMD"}], "energy_above_that_mixture_meV_per_atom": 57}, "notes_on_the_results": {"notes": ["No lower state came from starting with parallel or opposed spins."]}, "run_times": {"relaxation_and_ground_state": ["The learned potential PET-MAD, first guess at the structure, which DFT may not use (4 atoms): 15 s on 4 vCPUs (AMD EPYC).", "r²SCAN single point, 11 runs: from 5 s (4 atoms, 504 k-points, light settings) to 22 s (8 atoms, 252 k-points, spin-polarised, light settings) on 4 vCPUs (AMD EPYC), summing to 2.0 min.", "r²SCAN relaxation (4 atoms, 576 k-points, 5 steps): 11 s on 4 vCPUs (AMD EPYC).", "r²SCAN relaxation (4 atoms, 3,388 k-points, 5 steps): 10 s on 16 vCPUs (AMD EPYC).", "r²SCAN single point with band energies (4 atoms, 768 k-points, bands at 326 k-points): 9 s on 4 vCPUs (AMD EPYC).", "r²SCAN single point with density of states (4 atoms, 2,662 k-points): 19 s on 4 vCPUs (AMD EPYC).", "r²SCAN+SOC single point with density of states (4 atoms, 2,662 k-points): 16 s on 16 vCPUs (AMD EPYC).", "Together these used 18 vCPU-minutes."]}}